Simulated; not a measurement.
{"formula": "CsV3F9", "space_group": "P6/mmm", "property": "magnetocrystalline anisotropy and orbital moments", "method": {"name": "r²SCAN with spin–orbit coupling, by second variation with a local stand-in for r²SCAN's exchange–correlation kernel in the spins' response", "program": "dft", "known_error": "On 20 ferromagnetic metals in our tests, given their measured structures and orders, it had the measured easy direction for 15 and the anisotropy constant within a factor of two for 10, but another order can reverse its sign."}, "notes": ["The finest k-mesh has 2,000 points, with 113 empty bands and a smearing of 0.1 eV.", "The remaining notes are on the crystal's structure and ground state.", "r²SCAN+U can choose the wrong magnetic order, or give one to a crystal that really has none."], "caution": "The crystal's structure or ground state is in some doubt; see the notes after the results.", "values": {"anisotropy_constant_MJ_per_m3": null}, "structure": {"cell": {"a": 7.543, "c": 3.92}, "sites": [["Cs", "1a", 0, 0, 0], ["V", "3g", 0.5, 0, 0.5], ["F", "3f", 0.5, 0, 0], ["F", "6m", 0.2031, 0.4062, 0.5]], "relaxed_in": "r²SCAN+U (U = 1 eV on V)", "starting_structure": "a calculated one from the Alexandria database"}, "ground_state": {"method": "r²SCAN+U", "program": "dft", "energy_above_hull_meV_per_atom": 0, "magnetic_order": "ferromagnetic"}, "notes_on_the_results": {"notes": ["None of the figures below is given as a value, since it is an oxide or a halide that comes out as a metal, which is often false and then spoils the anisotropy.", "Spin–orbit coupling is added to the collinear state by second variation. In r²SCAN the spin moments within atomic spheres are V 1.78 μB. This calculation leaves out the U, so its moments and gap differ from the ground state's. The net spin moment gives μ₀M = 0.42 T.", "The easy axis comes out as c. Spins at right angles to it, along a, cost 0.131 meV per magnetic atom more, so K = 0.327 MJ/m³, to within about 0.024 from the k-points and their smearing.", "Orbital moments within atomic spheres, in second variation, with the spins along c and then along a, and positive where parallel to the atom's spin: V −0.054 and −0.037 μB.", "The remaining notes are on the crystal's structure and ground state.", "The crystal comes out as a metal with its U, which suits insulators: a U favours moments, and an order of charges or orbitals that would open a gap can be missed."]}, "run_times": {"this_property": ["r²SCAN single point with force-theorem magnetic anisotropy, 2 runs (13 atoms, 250 k-points, spin-polarised): 23 s and 86 s (2,000-point k-mesh for the non-self-consistent bands) on 16 vCPUs (Intel Xeon).", "pymatgen, Ewald sums of magnetic dipoles: 1 s on 4 vCPUs (AMD EPYC).", "Together these used 29 vCPU-minutes."]}}